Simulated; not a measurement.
{"formula": "Na2EuP4O12", "space_group": "P4/nbm", "property": "relaxed structure and formation energy", "method": {"name": "r²SCAN", "program": "dft", "known_error": "On oxides and halides in our tests, it missed measured formation enthalpies by 0.07 eV per atom and volumes by 1% on average. Its competing phases and elements may have used any of our builds. Put on one zero, their energies agreed within 0.13 meV per atom in nine of ten, but about one magnetic run in fifty ended in another state."}, "notes": ["A learned potential took the relaxation's first steps, and DFT finished it. No distortion of lower symmetry was looked for, except any that an order of spins or orbitals brings, so the crystal may be unstable against one.", "The hull is built from a list of measured and predicted phases of these elements, in the same method. Most of those were relaxed by a learned potential and then loosely by DFT, which in a few left the potential's cell as it was.", "A label such as O1 counts that element's sites, in the structure's order.", "The formation energy is relative to bcc Na, distorted bcc Eu (antiferromagnetic in r²SCAN), black P (measured enthalpies usually start from red P or else from white P, which lies higher) and O₂ molecules.", "Our list of phases has no other structure of this formula, so none was compared.", "r²SCAN can make the volume of a compound of divalent Eu 5% too small.", "r²SCAN can choose the wrong magnetic order, or give one to a crystal that really has none."], "caution": "Some of these results are doubtful; see the notes after them.", "structure": {"origin_choice": 2, "cell": {"a": 9.838, "c": 4.995}, "sites": [["Na", "4e", 0, 0, 0], ["Eu", "2a", 0.25, 0.25, 0], ["P", "8l", 0.5373, 0.25, 0.5], ["O", "8m", 0.1401, 0.8599, 0.3684], ["O", "16n", 0.037, 0.1876, 0.2722]], "relaxed_in": "r²SCAN", "before_relaxation": {"source": "a guess, made by putting other elements into another crystal's structure, and relaxing or resizing it with learned potentials", "space_group": "P4/nbm", "origin_choice": 2, "cell": {"a": 9.759, "c": 4.987}, "sites": [["Na", "4e", 0, 0, 0], ["Eu", "2a", 0.25, 0.25, 0], ["P", "8l", 0.5349, 0.25, 0.5], ["O", "8m", 0.1375, 0.8625, 0.3741], ["O", "16n", 0.0403, 0.189, 0.2706]]}}, "values": {"formation_energy_eV_per_atom": -2.552, "energy_above_hull_meV_per_atom": 8, "cohesive_energy_eV_per_atom": 5.29, "band_gap_eV": 0.61, "gap_is_direct": false, "least_direct_gap_eV": 0.62, "density_g_per_cm3": 3.53, "volume_Å3_per_atom": 12.72, "magnetic_order": "ferromagnetic", "kind_of_order_is_decided_in_this_method": false, "net_moment_μB_per_formula_unit": 7.0, "dimensions_of_bonding": 3, "is_polar": false, "nearest_neighbours_Å": {"P–O": 1.49, "Na–O": 2.32, "Eu–O": 2.57}, "neighbours": {"Na": "6 O (4 at 2.32 and 2 at 2.68 Å) [NaO₆ octahedron, uneven bonds, angles 85 to 95°]", "Eu": "8 O at 2.57 Å", "P": "4 O (2 at 1.49 and 2 at 1.62 Å)", "O1": "2 P at 1.62 Å (132° apart) and 1 Na at 2.68 Å", "O2": "1 P at 1.49 Å, 1 Na at 2.32 Å and 1 Eu at 2.57 Å"}, "shortest_distances_of_other_pairs_Å": {"Na–Eu": 3.48}, "lowest_mixture_of_other_formulas": [{"formula": "NaPO3", "space_group": "P-1", "share_of_atoms": 0.461, "formation_energy_eV_per_atom": -2.407, "structure_is_from": "the Materials Project"}, {"formula": "Eu2P3O10", "space_group": "Cm", "share_of_atoms": 0.296, "formation_energy_eV_per_atom": -2.863, "structure_is_by_analogy": true}, {"formula": "NaEuP4O12", "space_group": "P2_1/c", "share_of_atoms": 0.237, "formation_energy_eV_per_atom": -2.549, "structure_is_from": "the Materials Project"}, {"formula": "P", "share_of_atoms": 0.007}], "energy_above_that_mixture_meV_per_atom": 8}, "notes_on_the_results": {"notes": ["The lowest orders that were compared lie within 1 meV per magnetic atom of each other, so in this method the crystal would order only below about 10 K, if at all, unless other pairs of spins couple more strongly.", "Through its 6 O, Na shares edges with 2 Eu, and corners with 8 P. Through its 8 O, Eu shares edges with 4 Na, and corners with 8 P. Through its 4 O, P shares corners with 4 Na, 2 Eu and 2 P (P–O–P 132°).", "The relaxed crystal is itself among the listed phases, one built by analogy with a form of Na₂CaP₄O₁₂.", "The magnetic order is undecided, since the lowest states are too close to rank with confidence.", "The band gap is indirect, from Z to Γ. Both edges of the gap belong to the majority spin. The least direct gap within one spin lies at Γ. r²SCAN puts europium's filled 4f states too high, so the real gap may be much wider than r²SCAN's."]}, "run_times": {"relaxation_and_ground_state": ["The learned potential PET-OMat, first guess at the structure, which DFT may not use (38 atoms): 13 s on 4 vCPUs (Intel Xeon).", "r²SCAN single point, 3 runs (38 atoms, 24 k-points, spin-polarised): from 38 s to 45 s (both of those: light settings) on 4 vCPUs (Intel Xeon), summing to 2.1 min.", "r²SCAN single point, 9 runs (spin-polarised): from 16 s (76 atoms, 16 k-points, light settings) to 1.9 min (76 atoms, 48 k-points) on 16 vCPUs, summing to 6.5 min.", "r²SCAN relaxation (38 atoms, 54 k-points, spin-polarised, 7 steps): 41 s on 16 vCPUs (Intel Xeon).", "r²SCAN single point with band energies, 2 runs (38 atoms, 96 k-points, spin-polarised): 36 s (bands at 13 k-points) and 51 s (bands at 47 k-points) on 16 vCPUs (Intel Xeon).", "Together these used 2.4 vCPU-hours."]}}